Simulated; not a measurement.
{"formula": "KInP2S7", "space_group": "C2", "property": "core-level shift in X-ray photoemission", "of": {"line": "S 2p", "reference": "2H-TaS₂, in space group 194"}, "method": {"name": "r²SCAN without spin–orbit coupling, with a core electron taken out of one atom in a supercell of 33 atoms, and the valence electrons relaxed (ΔSCF). Our own script subtracts the reference crystal's result", "program": "VASP 6.6.1, with our DFT code and pydefect 0.10.1 for a charged supercell's images", "known_error": "In our tests on 31 lines of mostly covalent crystals with a gap and no oxygen or halogen, it missed the measured shifts by 0.3 eV on average, usually too high, and by about 0.9 in diamond, AlN and ZnS, while in ionic oxides most shifts were about 1 eV too high."}, "notes": ["The hole leaves the supercell charged. The screening part includes a correction of +0.49 eV for its periodic images, with the electrons' permittivity of 3.8 to 5.0 that our DFT code gives in r²SCAN.", "Counted from the valence band's top, as the known error's measurements of such crystals are too, a shift tells as much of that top as of the atom's charge. Counted from the Fermi level, as most spectra are, the line would lie higher by up to that top's real distance from the conduction band. The top is r²SCAN's, whose error differs between kinds of state, so a small shift between two crystals with unlike tops may be the functional's.", "The sites of S are numbered as the structure lists them, and a value without a site is the mean over its atoms.", "A positive shift is a higher binding energy than the reference's. The initial-state part is from the level's depth in the ground state, and the screening part is positive where the hole is screened less well than in the reference. Satellites, vibrations and surfaces are left out.", "The level's depth is from the crystal's own cell, and the screening part from two runs of the supercell with the same settings, with the hole and without. There the hole's atom is a species of its own, and the others may have softer PAW files.", "The reference was calculated at its measured structure.", "The remaining notes are on the crystal's structure and ground state.", "The gap in r²SCAN is typically 20 to 30% too narrow, by our tests."], "values": {"binding_energy_from_the_valence_band_top_eV": 161.11, "binding_energy_shift_eV": 0.3, "initial_state_part_eV": -0.59, "screening_part_eV": 0.88, "binding_energy_from_the_valence_band_top_by_site_eV": {"S1": 161.72, "S2": 161.1, "S3": 161.03, "S4": 160.88}, "binding_energy_shift_by_site_eV": {"S1": 0.91, "S2": 0.29, "S3": 0.22, "S4": 0.06}, "initial_state_part_by_site_eV": {"S1": 0.1, "S2": -0.6, "S3": -0.65, "S4": -0.85}, "screening_part_by_site_eV": {"S1": 0.81, "S2": 0.9, "S3": 0.87, "S4": 0.91}, "counted_from": "the valence band's top", "reference_counted_from": "the Fermi level"}, "structure": {"cell": {"a": 8.796, "b": 10.097, "c": 6.415, "beta": 98.08}, "sites": [["K", "2a", 0, 0, 0], ["In", "2b", 0, 0.5846, 0.5], ["P", "4c", 0.2003, 0.2471, 0.586], ["S", "2b", 0, 0.1257, 0.5], ["S", "4c", 0.1493, 0.4095, 0.748], ["S", "4c", 0.1726, 0.6248, 0.2072], ["S", "4c", 0.197, 0.772, 0.6721]], "relaxed_in": "r²SCAN", "starting_structure": "a measured one from the Crystallography Open Database"}, "ground_state": {"method": "r²SCAN", "program": "our DFT code", "energy_above_hull_meV_per_atom": 0, "magnetic_order": "none"}, "run_times": {"this_property": ["Our DFT code, r²SCAN DFPT permittivity and Born charges with their ground state (11 atoms, 75 k-points, further k-points of its own for the field's response): 19 s on 16 vCPUs (AMD EPYC).", "pydefect, image-charge correction: 2 s on 4 vCPUs (AMD EPYC).", "Its runs, timed or not, include those on its reference."]}}